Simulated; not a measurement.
{"formula": "KNiIrF6", "space_group": "Imma", "property": "electric field gradients and quadrupole couplings", "method": {"name": "r²SCAN+U (U = 2.4 eV on Ni)", "program": "our DFT code", "known_error": "These runs use our DFT code's usual PAW data, as the ground state did."}, "notes": ["The gradients are for atoms at rest. Vzz is the tensor's principal value of largest size. A coupling is the size of eQVzz/h, for the isotope's tabulated quadrupole moment Q (Stone, IAEA, INDC(NDS)-0833, 2021). A site's number counts its element's sites in the structure's order.", "Spin–orbit coupling is left out, which can move the gradients at and beside Ir. In our tests it moved some heavy elements' by next to nothing, and Bi's in Bi₂Se₃ by over half.", "The gradients are those of the magnetic state, whose order, uneven filling of the orbitals or slight distortion can give a site a gradient or an asymmetry that the structure's symmetry forbids. Where it makes a site's atoms differ, the largest is given. An NQR line leaves out the hyperfine field of that order, which would split it.", "The remaining notes are on the crystal's structure and ground state.", "In our tests on five chlorides and bromides, the gap in r²SCAN with a U was up to 1.5 eV too narrow. We have tested no fluoride, whose gap may be several eV too narrow.", "With spin–orbit coupling a gap in r²SCAN+U is usually too narrow, so it needn't be nearer the real one than the gap without.", "r²SCAN+U can choose the wrong magnetic order, or give one to a crystal that really has none."], "caution": "Some of these results are doubtful; see the notes after them.", "values": {"sites": {"K": {"Vzz_1e21_V_per_m2": 0.44, "asymmetry": 0.77, "isotope": "39K", "quadrupole_coupling_size_MHz": 0.646, "highest_NQR_line_MHz": 0.353}, "Ni": {"Vzz_1e21_V_per_m2": -4.06, "asymmetry": 0.07, "isotope": "61Ni", "quadrupole_coupling_size_MHz": 15.9, "highest_NQR_line_MHz": 7.96}, "Ir": {"Vzz_1e21_V_per_m2": 9.54, "asymmetry": 0.29, "Vzz_axis": "towards a neighbouring F", "isotope": "191Ir", "quadrupole_coupling_size_MHz": 188, "highest_NQR_line_MHz": 95.5}, "F1": {"Vzz_1e21_V_per_m2": 15.4, "asymmetry": 0.94}, "F2": {"Vzz_1e21_V_per_m2": 8.6, "asymmetry": 0.53}, "F3": {"Vzz_1e21_V_per_m2": 14.8, "asymmetry": 0.44}}}, "structure": {"cell": {"a": 7.109, "b": 7.284, "c": 10.345}, "sites": [["K", "4e", 0, 0.25, 0.6672], ["Ni", "4a", 0, 0, 0], ["Ir", "4c", 0.25, 0.25, 0.25], ["F", "4e", 0, 0.25, 0.341], ["F", "4e", 0, 0.25, 0.9336], ["F", "16j", 0.2057, 0.0375, 0.1309]], "relaxed_in": "r²SCAN+U (U = 2.4 eV on Ni)", "starting_structure": "a calculated one from the Alexandria database"}, "ground_state": {"method": "r²SCAN+U", "program": "our DFT code", "energy_above_hull_meV_per_atom": 61, "magnetic_order": "antiferromagnetic"}, "notes_on_the_results": {"notes": ["By Löwdin's projections in our DFT code, Ir's d orbitals hold 7.13 electrons, and dxy + dx²−y² − (dxz + dyz)/2 − dz² is +0.13, with z along the axis of Vzz. These counts move charge from anions to cations, so they compare only between sites with like neighbours, and to about 0.03 electron. A positive imbalance makes Vzz more positive, but uneven p orbitals, which aren't counted, often outweigh it.", "The gradient at Ir is less sure than the known error says.", "The gradient at Ni is less sure than the known error says. In our repeats of gradients over 0.3 × 10²¹ V/m² that passed our other checks, our DFT code's and VASP's sizes differed by over a quarter at 17 of 48 sites of Ni, against 4% of the sites of most other elements.", "Where the asymmetry is near 1, Vzz's sign and axis say little."]}, "run_times": {"this_property": ["Our DFT code, r²SCAN+U single point with electric field gradients (18 atoms, 144 k-points, spin-polarised): 3.0 min on 4 vCPUs (Intel Xeon).", "Our DFT code, r²SCAN+U single point (18 atoms, 144 k-points, spin-polarised): 49 s on 16 vCPUs (Intel Xeon).", "Together these used 25 vCPU-minutes."]}}